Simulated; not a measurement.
{"material": "amorphous SiO₂/largely crystalline HfO₂ with an oxide layer of Hg, at 10.9×10¹⁴ cations/cm²", "family": "thinner and thicker dipole layers between amorphous silica and largely crystalline hafnia", "design": {"dopant": "Hg", "codopant": null, "share": 50, "cations": 12}, "added_cations_1e14_per_cm2": {"Hg": 10.88}, "method": "Learned potentials made this structure. NEP89 quenched the two films, and PET-MAD relaxed them, and then, with every mass set to 25 u, melted the middle of the stack at 5000 K, held it at 3200 K for 4.5 ps, cooled it to 1400 K in 9 ps and then to 100 K, and relaxed it. r²SCAN at 500 eV (PAW, Γ point, dipole correction) then relaxed it for up to 12 steps, towards 0.12 eV/Å. Atoms tagged 0 stayed where the potentials put them, and those tagged 2 moved as one body. The undoped stacks' and crystalline oxides' values were calculated beforehand in the DFT code, with the same PAW files. A threshold shift is the vacuum step of a blank, which is the same stack with a layer of HfO₂, less this stack's. The blank's layer has as many cations as this one. What HSE06 adds to the blank is taken from a blank with eight. No cell was tested for whether bonds still join the silica to the hafnia.", "check_against_measurements": "At this dose the method failed its check. With La, Al and Y, mean shifts from the blank were 0.37 V off, where predicting no shift gives 0.29, though the three came out in the measured order. From the stack with no layer, which wasn't the check's zero, they were 0.20 V off. The measured values were interpolated or scaled from other doses, and the other elements and quantities are unchecked at this one. No measured shift was compared for Hg.", "limits": "There is no silicon channel, gate metal or fixed charge, and the layer was put at the interface by hand. The potentials have no explicit long-range electrostatics. PET-MAD's energies favour large dipoles more than r²SCAN's do, so it probably exaggerates differences between layers. The slab's free faces can set its gap. The melt's height is fixed by an assumed volume for each oxide, which the added thickness mostly repeats.", "note": "This is one small glass. Its step scatters from glass to glass by 0.6 to 1.2 V, depending on the layer, so only the mean of many is a prediction. A state's shares are as the DFT code divides it among the atoms, and another division would give other shares.", "zero_of_the_shifts": "The blank only adds HfO₂ to HfO₂, which should shift nothing, yet its vacuum step lies 0.41 ± 0.05 V from that of the stack with no layer, for an unknown cause. So the zero of these shifts is unsure by about that much, and those from the blank were mostly more negative than the measured ones.", "left_out_of_the_mean_because": "the gap was under 0.2 eV", "r2SCAN": {"vacuum_step_hafnia_less_silica_eV": -0.123, "slab_gap_eV": 0.02, "highest_filled_state_shares": {"Si": 0.0, "O": 0.93, "Hf": 0.04, "Hg": 0.03}, "lowest_empty_state_shares": {"Si": 0.0, "O": 0.73, "Hf": 0.01, "Hg": 0.26}, "threshold_shift_V": -0.519, "largest_force_left_eV_per_angstrom": 0.108, "dopants": {"Hg": {"effective_coordination_number": 2.04, "oxygen_bond_angstrom": 2.06, "share_of_its_oxygens_on_Si": 0.14, "share_of_its_oxygens_on_Hf": 0.5}}, "Si_O_Si_bridges": 47, "oxygens_on_one_Si": 2, "O_O_bonds": 0}, "structure_from_the_learned_potentials": {"cell_angstrom": [10.5, 10.5, 31.0], "elements": "Si Si O O Si O Si O Si Si O O O O O O Si O O Si O O Si O O O O O Si O O O O Si O O Si Si O O Si O Si Si O O Si Si O O O O O O Si O O O O O O O Si O O Si O Si Si O O Si O O O O O O Hf O Hf O O O Hf O O O O O O O Hf O O Hf O O O Hf O Hf Hf Hf Hf O Hf O Hf Hf O Hf O O O O O Hf O O Hf Hf O O Hf Hf O O O O O O O O O Hf Hf O O O Hf O Hf Hf Hg O O O O Hg Hg O Hg O Hg O O O O Hg O O Hg Hg Hg Hg Hg Hg", "tags": "010100001110000111011110010011111110011000011100010101100011100111101110222111122111211111221222111121221221211221212112212121111211122211211112111111111111111111111111", "positions_angstrom": [[4.026, 0.804, 6.304], [9.069, 4.202, 11.01], [7.85, 9.579, 5.458], [7.738, 6.941, 9.879], [6.425, 9.243, 6.216], [7.815, 1.216, 8.672], [9.622, 6.257, 6.133], [5.628, 2.714, 8.951], [4.82, 7.638, 10.977], [2.834, 2.497, 10.776], [1.367, 5.425, 11.971], [0.784, 2.546, 5.613], [5.471, 4.987, 5.664], [0.204, 5.222, 5.433], [9.85, 6.064, 7.752], [5.214, 7.538, 9.402], [6.968, 2.127, 9.717], [1.841, 9.962, 9.755], [6.724, 6.075, 7.725], [6.376, 6.448, 9.191], [10.091, 4.576, 9.81], [3.638, 3.833, 10.361], [0.987, 4.014, 12.681], [9.876, 7.841, 5.786], [8.093, 5.905, 5.624], [4.455, 9.18, 11.123], [2.8, 4.302, 5.552], [1.184, 4.244, 7.626], [7.706, 6.875, 11.505], [6.47, 1.213, 10.936], [1.602, 6.154, 9.412], [2.073, 2.004, 9.433], [9.98, 3.562, 12.198], [4.764, 4.044, 9.232], [5.782, 5.108, 9.88], [3.598, 0.368, 7.837], [8.024, 10.09, 8.581], [1.957, 6.523, 10.966], [6.119, 7.165, 11.89], [4.524, 2.376, 6.148], [1.084, 0.961, 5.916], [5.212, 10.276, 5.832], [9.383, 9.387, 6.028], [8.817, 9.564, 11.621], [1.078, 4.143, 14.271], [3.85, 1.314, 11.149], [1.238, 4.073, 6.014], [2.177, 0.593, 8.626], [4.113, 4.438, 7.805], [5.221, 0.188, 12.998], [6.049, 7.687, 5.817], [3.542, 6.693, 11.264], [2.629, 0.649, 5.436], [8.269, 9.608, 10.094], [6.614, 0.929, 12.53], [6.734, 9.429, 7.818], [9.28, 9.691, 7.633], [1.032, 0.646, 7.504], [7.961, 3.239, 10.342], [1.949, 2.85, 12.065], [1.251, 7.931, 11.302], [10.432, 10.447, 5.335], [4.257, 4.004, 6.247], [7.919, 10.45, 12.632], [8.324, 5.42, 11.781], [1.351, 9.533, 11.262], [10.362, 10.061, 11.631], [0.467, 5.274, 8.646], [3.977, 10.445, 11.99], [8.659, 8.02, 12.127], [2.425, 10.074, 12.388], [6.55, 6.152, 6.131], [5.461, 9.814, 24.853], [7.927, 8.395, 23.511], [2.912, 9.938, 24.967], [1.329, 10.003, 21.272], [1.836, 3.221, 17.483], [0.179, 1.208, 22.966], [2.595, 10.069, 19.422], [10.434, 9.965, 25.01], [9.763, 1.391, 24.657], [9.032, 8.325, 19.232], [0.17, 8.253, 22.962], [3.728, 8.207, 19.135], [9.53, 4.728, 24.524], [8.217, 3.056, 17.426], [1.26, 2.986, 21.282], [6.192, 5.205, 19.096], [9.261, 2.897, 21.03], [0.198, 4.811, 22.915], [3.023, 6.595, 24.894], [7.951, 4.543, 23.34], [5.154, 1.406, 20.75], [0.526, 3.054, 24.803], [8.396, 6.42, 24.984], [6.683, 9.999, 23.284], [7.861, 6.537, 17.409], [3.622, 4.735, 19.266], [5.374, 4.944, 22.914], [2.473, 6.522, 19.511], [5.491, 1.339, 23.048], [5.073, 8.248, 20.727], [4.166, 8.277, 24.405], [1.856, 3.05, 23.278], [7.795, 10.008, 19.553], [2.679, 8.304, 22.991], [1.568, 10.001, 23.36], [4.354, 4.607, 15.565], [4.218, 1.091, 24.658], [10.407, 1.191, 20.821], [6.503, 8.343, 19.361], [9.588, 8.07, 24.562], [0.336, 6.48, 24.866], [5.377, 8.341, 22.785], [2.756, 4.842, 23.05], [3.754, 1.461, 19.2], [5.744, 1.781, 25.665], [5.095, 4.791, 20.84], [1.246, 8.339, 19.275], [8.614, 3.0, 25.366], [6.892, 6.369, 23.467], [10.235, 4.774, 20.855], [8.002, 0.91, 23.936], [9.242, 9.992, 21.118], [4.286, 4.978, 24.559], [7.786, 6.603, 19.483], [6.5, 1.191, 19.21], [4.079, 10.065, 20.853], [2.676, 10.059, 17.344], [3.442, 3.055, 24.728], [6.588, 6.491, 21.298], [3.955, 6.548, 20.982], [9.259, 6.598, 21.07], [5.514, 6.807, 24.841], [2.696, 1.186, 23.136], [1.649, 6.505, 23.296], [7.887, 2.848, 19.448], [6.582, 10.191, 21.275], [5.974, 4.334, 25.345], [3.906, 3.058, 21.183], [2.468, 3.054, 19.622], [1.251, 1.23, 19.341], [10.406, 8.294, 20.774], [6.803, 2.848, 24.426], [1.875, 5.251, 15.79], [5.545, 8.446, 15.628], [8.741, 4.758, 19.471], [7.693, 9.951, 17.327], [1.29, 6.592, 21.221], [5.505, 3.373, 14.412], [5.913, 0.199, 16.538], [9.067, 1.144, 19.23], [8.843, 0.726, 16.225], [6.871, 2.244, 13.396], [5.346, 4.875, 17.311], [1.081, 4.817, 19.389], [4.569, 1.206, 15.438], [9.889, 2.035, 15.14], [6.406, 3.142, 20.835], [3.039, 1.923, 16.494], [7.367, 5.136, 14.317], [2.358, 6.566, 17.285], [10.272, 3.183, 17.433], [3.943, 7.769, 16.64], [8.706, 3.693, 14.794], [9.308, 7.784, 16.723], [0.942, 9.171, 16.657], [6.624, 6.798, 15.154]]}, "structure_after_r2SCAN": {"cell_angstrom": [10.5, 10.5, 31.0], "elements": "Si Si O O Si O Si O Si Si O O O O O O Si O O Si O O Si O O O O O Si O O O O Si O O Si Si O O Si O Si Si O O Si Si O O O O O O Si O O O O O O O Si O O Si O Si Si O O Si O O O O O O Hf O Hf O O O Hf O O O O O O O Hf O O Hf O O O Hf O Hf Hf Hf Hf O Hf O Hf Hf O Hf O O O O O Hf O O Hf Hf O O Hf Hf O O O O O O O O O Hf Hf O O O Hf O Hf Hf Hg O O O O Hg Hg O Hg O Hg O O O O Hg O O Hg Hg Hg Hg Hg Hg", "tags": "010100001110000111011110010011111110011000011100010101100011100111101110222111122111211111221222111121221221211221212112212121111211122211211112111111111111111111111111", "positions_angstrom": [[4.026, 0.804, 6.304], [9.023, 4.226, 10.981], [7.85, 9.579, 5.458], [7.691, 6.974, 9.866], [6.425, 9.243, 6.216], [7.815, 1.216, 8.672], [9.622, 6.257, 6.133], [5.628, 2.714, 8.951], [4.762, 7.662, 10.936], [2.813, 2.504, 10.789], [1.317, 5.428, 11.998], [0.784, 2.546, 5.613], [5.471, 4.987, 5.664], [0.204, 5.222, 5.433], [9.85, 6.064, 7.752], [5.149, 7.517, 9.365], [6.954, 2.119, 9.715], [1.82, 9.966, 9.755], [6.724, 6.075, 7.725], [6.338, 6.451, 9.179], [10.068, 4.585, 9.802], [3.634, 3.825, 10.369], [0.9, 3.999, 12.66], [9.876, 7.841, 5.786], [8.093, 5.905, 5.624], [4.391, 9.209, 11.034], [2.8, 4.302, 5.552], [1.184, 4.244, 7.626], [7.662, 6.909, 11.487], [6.446, 1.219, 10.947], [1.604, 6.131, 9.426], [2.091, 1.999, 9.433], [9.902, 3.559, 12.168], [4.757, 4.037, 9.233], [5.763, 5.113, 9.881], [3.598, 0.368, 7.837], [8.024, 10.09, 8.581], [1.918, 6.517, 10.982], [6.074, 7.226, 11.852], [4.524, 2.376, 6.148], [1.084, 0.961, 5.916], [5.212, 10.276, 5.832], [9.383, 9.387, 6.028], [8.794, 9.58, 11.626], [0.961, 4.062, 14.251], [3.819, 1.338, 11.244], [1.238, 4.073, 6.014], [2.177, 0.593, 8.626], [4.113, 4.438, 7.805], [5.203, 0.066, 12.987], [6.049, 7.687, 5.817], [3.501, 6.714, 11.284], [2.629, 0.649, 5.436], [8.247, 9.618, 10.101], [6.554, 0.883, 12.529], [6.734, 9.429, 7.818], [9.28, 9.691, 7.633], [1.032, 0.646, 7.504], [7.918, 3.257, 10.332], [1.875, 2.858, 12.035], [1.188, 7.921, 11.28], [10.432, 10.447, 5.335], [4.257, 4.004, 6.247], [7.906, 10.478, 12.642], [8.285, 5.451, 11.768], [1.315, 9.521, 11.248], [10.338, 10.068, 11.636], [0.467, 5.274, 8.646], [3.93, 10.416, 11.993], [8.617, 8.039, 12.13], [2.39, 10.026, 12.387], [6.55, 6.152, 6.131], [4.672, 10.006, 24.704], [7.138, 8.586, 23.362], [2.123, 10.129, 24.818], [0.561, 10.185, 21.104], [1.239, 3.348, 17.343], [-0.611, 1.4, 22.809], [1.846, 10.258, 19.319], [9.646, 10.157, 24.861], [8.974, 1.583, 24.508], [8.291, 8.503, 19.059], [-0.62, 8.434, 22.802], [2.99, 8.421, 18.953], [8.741, 4.92, 24.375], [7.594, 3.225, 17.274], [0.49, 3.195, 21.115], [5.428, 5.456, 18.947], [8.499, 3.081, 20.875], [-0.593, 5.004, 22.755], [2.234, 6.787, 24.745], [7.162, 4.734, 23.191], [4.418, 1.59, 20.592], [-0.262, 3.246, 24.654], [7.607, 6.612, 24.836], [5.894, 10.191, 23.135], [7.158, 6.647, 17.242], [2.89, 4.919, 19.12], [4.604, 5.12, 22.77], [1.735, 6.702, 19.362], [4.702, 1.53, 22.899], [4.333, 8.448, 20.574], [3.377, 8.469, 24.256], [1.067, 3.242, 23.129], [7.051, 10.191, 19.417], [1.89, 8.496, 22.842], [0.779, 10.192, 23.211], [3.818, 4.279, 15.486], [3.429, 1.283, 24.508], [9.659, 1.373, 20.667], [5.761, 8.532, 19.191], [8.799, 8.262, 24.413], [-0.453, 6.672, 24.717], [4.597, 8.528, 22.637], [1.968, 5.034, 22.901], [3.035, 1.636, 19.034], [4.955, 1.973, 25.516], [4.334, 4.982, 20.699], [0.505, 8.526, 19.103], [7.825, 3.192, 25.217], [6.103, 6.561, 23.318], [9.504, 4.964, 20.691], [7.213, 1.102, 23.787], [8.478, 10.168, 20.962], [3.497, 5.17, 24.41], [7.039, 6.794, 19.366], [5.78, 1.373, 19.05], [3.308, 10.26, 20.726], [1.936, 10.301, 17.166], [2.654, 3.247, 24.579], [5.817, 6.69, 21.141], [3.193, 6.758, 20.813], [8.49, 6.78, 20.912], [4.726, 6.999, 24.692], [1.907, 1.378, 22.987], [0.861, 6.696, 23.147], [7.165, 3.021, 19.314], [5.805, 10.369, 21.111], [5.186, 4.525, 25.196], [3.156, 3.234, 21.041], [1.75, 3.232, 19.491], [0.523, 1.419, 19.193], [9.653, 8.473, 20.616], [6.015, 3.04, 24.277], [1.409, 5.374, 15.708], [4.989, 8.449, 15.431], [7.994, 4.94, 19.303], [7.012, 10.156, 17.151], [0.515, 6.754, 21.042], [5.141, 3.21, 14.375], [5.283, 0.307, 16.275], [8.342, 1.313, 19.069], [8.271, 0.932, 16.148], [6.658, 2.17, 13.476], [4.714, 4.864, 17.189], [0.338, 4.999, 19.185], [3.824, 1.163, 15.193], [9.468, 2.183, 15.118], [5.649, 3.347, 20.64], [2.363, 1.976, 16.336], [6.798, 5.088, 14.156], [1.717, 6.784, 17.124], [9.663, 3.389, 17.379], [3.394, 7.867, 16.506], [8.296, 3.806, 14.647], [8.55, 7.98, 16.583], [0.187, 9.4, 16.524], [6.039, 6.776, 14.965]]}, "run_times": ["melt and quench of 2 cells with the learned potential PET-MAD, 64 runs (168 atoms): 2,185 to 7,542 s each on 4 vCPUs (AMD EPYC, Intel Xeon).", "r²SCAN relaxation, 117 runs (168 atoms): 182 to 1,627 s each on 16 vCPUs (AMD EPYC, Intel Xeon).", "HSE06 single point, 3 runs (168 atoms): 560 to 1,955 s each on 16 vCPUs (AMD EPYC, Intel Xeon)."]}